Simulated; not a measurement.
{"formula": "PdAu6Zn5", "space_group": "Cmmm", "property": "plasma frequency and Fermi velocity", "method": {"name": "r²SCAN", "program": "The DFT code and BoltzTraP2 26.3.1", "known_error": "In our tests on 28 metals, its plasma frequencies missed the measured ones by 13% in the median and were mostly too high, most of all in the magnets Fe and FeSn, at 1.7 and 2.6 times the measured."}, "notes": ["BoltzTraP2 interpolated the bands from 3474 irreducible k-points. The sums over the Fermi surface are at 300 K, without spin–orbit coupling. The plasma frequency is Drude's, unscreened. All electrons are taken to have one mean free path λ, which isn't calculated. Correlations that make electrons heavier are left out."], "values": {"plasma_frequency_eV": 7.12, "rms_fermi_velocity_1e5_m_per_s": 10.3, "resistivity_times_mean_free_path_1e-16_ohm_m2": 10.4, "lowest_plasma_frequency_eV": 6.91, "highest_plasma_frequency_eV": 7.44, "resistivity_times_mean_free_path_along_best_axis_1e-16_ohm_m2": 9.72, "resistivity_times_mean_free_path_along_worst_axis_1e-16_ohm_m2": 10.9}, "structure": {"cell": {"a": 4.179, "b": 12.86, "c": 7.055}, "sites": [["Pd", "2a", 0, 0, 0], ["Au", "4l", 0, 0.5, 0.2819], ["Au", "8n", 0, 0.1718, 0.2418], ["Zn", "2d", 0, 0, 0.5], ["Zn", "4i", 0, 0.356, 0], ["Zn", "4j", 0, 0.325, 0.5]], "relaxed_in": "r²SCAN", "starting_structure": "a calculated one from the Alexandria database"}, "ground_state": {"method": "r²SCAN", "program": "dft", "energy_above_hull_meV_per_atom": 24, "magnetic_order": "none"}, "notes_on_the_results": {"notes": ["The plasma frequency is 7.44 eV along a, 6.99 along c and 6.91 along b, with a root mean square of 7.12. On their own k-mesh, these sums have 0.29 states per eV and atom at the Fermi level.", "The resistivity times λ is 9.72 × 10⁻¹⁶ Ω m² along a, 10.5 along c and 10.9 along b, with a harmonic mean of 10.4.", "The remaining notes are on the crystal's structure and ground state.", "The crystal's relaxation began in space group P2/m with 12 atoms in the primitive cell, and ended within 0.03 Å of the higher symmetry of space group Cmmm."]}, "run_times": {"this_property": ["r²SCAN single point with band energies, 13 runs (12 atoms, 240 k-points): from 9 s (bands at 83 k-points) to 38 s (bands at 869 k-points) on 16 vCPUs, summing to 5.2 min.", "BoltzTraP2, band interpolation and Boltzmann transport, 4 runs (12 atoms, 7 bands): from 12 s (192 irreducible k-points) to 17 s (1,326 irreducible k-points) on 4 vCPUs (AMD EPYC), summing to 55 s.", "BoltzTraP2, band interpolation and Boltzmann transport (12 atoms, 7 bands, 3,474 irreducible k-points): 53 s on 32 vCPUs (AMD EPYC).", "Together these used 1.9 vCPU-hours."]}}